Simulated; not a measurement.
{"material": "amorphous SiO₂/largely crystalline HfO₂ with an oxide layer of 75% Tb and 25% Pr", "family": "dipole layers between amorphous silica and largely crystalline hafnia", "design": {"dopant": "Pr", "codopant": "Tb", "share": 75}, "added_cations_1e14_per_cm2": {"Pr": 1.81, "Tb": 5.44}, "method": "Learned potentials made this structure. NEP89 quenched the two films, and PET-MAD relaxed them, and then, with every mass set to 25 u, melted the middle of the stack at 5000 K, held it at 3200 K for 4.5 ps, cooled it to 1400 K in 9 ps and then to 100 K, and relaxed it. r²SCAN in our DFT code at 500 eV (PAW, Γ point, dipole correction) then relaxed it for up to 12 steps, towards 0.12 eV/Å. Atoms tagged 0 stayed where the potentials put them, and those tagged 2 moved as one body. The undoped stacks' and crystalline oxides' values were calculated beforehand in our DFT code, with the same PAW files. A threshold shift is the vacuum step of a blank, which is the same stack with a layer of HfO₂, less this stack's. The learned potential is poor for open 4f shells, so it melted La in place of Pr, and only the DFT relaxation tells the two apart. There Pr is trivalent, with its 4f electrons held in the core, so their levels are left out of the gap. The learned potential is poor for open 4f shells, so it melted Y in place of Tb, and only the DFT relaxation tells the two apart. There Tb is trivalent, with its 4f electrons held in the core, so their levels are left out of the gap.", "check_against_measurements": "This method missed its check: for six elements, differences between mean shifts were 0.32 V off, where 0.25 was allowed and predicting no change gives 0.44. That supports a large change's direction, and not its size. The other quantities are unchecked. No measured shift was compared for Pr. No measured shift was compared for Tb.", "limits": "There is no silicon channel, gate metal or fixed charge, and the layer was put at the interface by hand. The potentials have no explicit long-range electrostatics. PET-MAD's energies favour large dipoles more than r²SCAN's do, so it probably exaggerates differences between layers. The slab's free faces can set its gap. The melt's height is fixed by an assumed volume for each oxide, which the added thickness mostly repeats.", "note": "This is one small glass. Its step scatters from glass to glass by 0.6 to 1.2 V, depending on the layer, so only the mean of many is a prediction. A state's shares are as our DFT code divides it among the atoms, and another division would give other shares.", "caution": "Some of these results are doubtful; see the notes after them.", "zero_of_the_shifts": "The blank only adds HfO₂ to HfO₂, which should shift nothing, yet its vacuum step lies 0.26 ± 0.05 V from that of the stack with no layer, for an unknown cause. So the zero of these shifts is unsure by about that much, and those from the blank were mostly more negative than the measured ones.", "threshold_shift_of_all_cells_V": {"mean": -0.464, "standard_error": 0.074, "cells": 128, "mean_from_the_stack_with_no_layer": -0.199}, "r2SCAN": {"vacuum_step_hafnia_less_silica_eV": -1.579, "slab_gap_eV": 4.329, "highest_filled_state_shares": {"O": 0.95, "Si": 0.01, "Hf": 0.03, "Pr": 0.0, "Tb": 0.01}, "lowest_empty_state_shares": {"O": 0.45, "Si": 0.01, "Hf": 0.42, "Pr": 0.09, "Tb": 0.03}, "threshold_shift_V": -0.42, "largest_force_left_eV_per_angstrom": 0.941, "dopants": {"Pr": {"effective_coordination_number": 5.67, "oxygen_bond_angstrom": 2.43, "share_of_its_oxygens_on_Si": 0.1, "share_of_its_oxygens_on_Hf": 0.8}, "Tb": {"effective_coordination_number": 5.2, "oxygen_bond_angstrom": 2.258, "share_of_its_oxygens_on_Si": 0.38, "share_of_its_oxygens_on_Hf": 0.58}}, "Si_O_Si_bridges": 43, "oxygens_on_one_Si": 10, "O_O_bonds": 0}, "HSE06_on_that_structure": {"vacuum_step_hafnia_less_silica_eV": -1.671, "slab_gap_eV": 5.362}, "structure_from_the_learned_potentials": {"cell_angstrom": [10.5, 10.5, 29.0], "elements": "O O O O Si O O Si O O O Si O O Si O O Si O O O O O O O O O O Si O Si O Si O O Si O Si O O O O Si O Si O O Si O O Si Si Si O O Si O O O O O Si Si O Si Si O Si Si Si O O O O O O O O O O O Hf Hf O Hf Hf O O O O O O O O O O O O O Hf O Hf O Hf O O O Hf O O O O Hf O O O O O Hf O Hf O Hf Hf Hf Hf Hf Hf Hf Hf O O O Hf Hf O O Hf O O O Hf O Hf Pr O O O Tb Pr Tb O O O O O O O Tb Tb Tb Tb O O", "tags": "10111101010011110011001101001001100010001001010101010111000000010100100111211111222121211122212122222212121112221111221211211111212212222222111211111111111111111111", "positions_angstrom": [[1.38, 1.861, 9.836], [8.316, 8.392, 5.302], [5.516, 3.936, 11.522], [0.351, 5.448, 11.727], [2.786, 2.142, 10.732], [9.76, 3.072, 12.58], [6.318, 6.711, 5.123], [4.219, 4.743, 11.094], [1.421, 1.264, 5.377], [6.024, 10.413, 10.47], [6.534, 1.057, 5.802], [5.37, 5.598, 5.815], [3.694, 9.429, 10.0], [4.334, 5.498, 9.646], [8.985, 9.199, 11.228], [2.46, 1.494, 12.143], [9.181, 1.003, 5.443], [1.27, 0.757, 8.674], [9.946, 10.417, 11.409], [8.326, 5.173, 12.403], [0.269, 9.429, 5.578], [5.67, 9.144, 5.61], [7.676, 9.199, 12.222], [3.059, 7.536, 8.495], [2.613, 5.385, 7.418], [6.03, 5.718, 14.03], [7.86, 4.992, 7.979], [8.038, 2.604, 7.16], [4.459, 6.241, 13.759], [3.978, 0.631, 5.578], [2.709, 4.539, 6.034], [9.58, 6.384, 9.674], [2.394, 8.558, 9.543], [3.137, 3.019, 6.331], [5.168, 0.045, 7.875], [8.206, 8.943, 8.202], [1.291, 9.696, 9.171], [0.126, 0.5, 5.961], [1.202, 4.577, 5.442], [2.591, 0.856, 7.747], [2.944, 3.752, 10.878], [9.595, 8.329, 7.624], [6.825, 8.054, 5.885], [3.933, 5.882, 12.266], [2.78, 1.459, 6.246], [4.051, 1.527, 9.903], [8.992, 4.563, 5.64], [5.376, 9.023, 14.475], [10.44, 6.802, 5.649], [6.801, 8.298, 14.875], [10.389, 5.257, 6.122], [0.116, 6.807, 10.852], [3.793, 6.082, 8.259], [9.688, 7.802, 11.821], [9.28, 3.935, 10.108], [6.496, 10.419, 12.04], [3.939, 5.173, 5.146], [8.042, 10.459, 7.637], [7.034, 8.044, 7.514], [0.086, 0.824, 7.573], [4.993, 6.322, 7.216], [9.786, 8.22, 6.008], [7.77, 4.099, 6.63], [8.339, 8.934, 9.784], [9.235, 4.966, 8.849], [4.728, 0.097, 9.493], [6.305, 4.276, 5.971], [5.329, 0.082, 6.252], [9.586, 4.384, 11.694], [7.97, 1.132, 6.525], [10.423, 5.112, 7.757], [1.504, 7.572, 10.54], [1.753, 2.323, 17.932], [9.737, 3.641, 20.136], [5.667, 7.068, 23.822], [1.982, 7.39, 16.508], [4.486, 3.568, 20.129], [1.753, 10.354, 17.134], [4.51, 10.396, 20.249], [4.499, 7.02, 20.188], [8.43, 1.817, 22.06], [1.71, 8.814, 23.449], [4.296, 0.065, 22.35], [9.867, 5.399, 17.952], [9.543, 3.567, 22.349], [5.819, 5.405, 19.748], [5.708, 5.312, 21.866], [7.006, 6.962, 19.457], [9.37, 0.149, 16.466], [0.723, 0.492, 14.716], [8.109, 7.063, 23.875], [2.857, 0.064, 23.873], [3.181, 5.315, 22.061], [5.396, 9.838, 13.054], [0.416, 7.067, 23.821], [1.72, 0.218, 19.927], [5.667, 3.564, 23.824], [0.459, 8.813, 21.864], [2.857, 3.564, 23.877], [1.709, 5.314, 23.449], [8.108, 0.064, 23.873], [6.962, 8.814, 23.45], [9.848, 8.783, 18.083], [1.71, 1.812, 23.449], [6.934, 3.661, 19.542], [0.458, 5.315, 21.863], [9.778, 1.792, 18.287], [0.654, 1.952, 19.773], [2.183, 8.29, 19.172], [3.18, 1.816, 22.06], [8.432, 8.814, 22.06], [8.429, 5.316, 22.059], [0.416, 8.893, 19.791], [1.801, 3.598, 20.083], [7.141, 5.082, 16.88], [10.156, 7.038, 20.238], [8.108, 3.566, 23.876], [5.708, 1.806, 21.867], [3.142, 10.311, 18.598], [0.457, 1.806, 21.865], [3.255, 7.099, 18.017], [4.654, 5.462, 17.986], [6.96, 1.813, 23.451], [5.9, 8.819, 19.663], [3.244, 3.585, 18.496], [0.463, 5.208, 19.71], [8.492, 0.064, 18.359], [5.405, 4.664, 15.909], [4.295, 3.566, 22.353], [5.934, 1.801, 19.708], [2.857, 7.064, 23.874], [5.708, 8.812, 21.866], [4.374, 1.499, 18.357], [9.546, 0.066, 22.348], [6.96, 5.314, 23.451], [3.18, 8.815, 22.06], [0.417, 3.566, 23.819], [4.295, 7.066, 22.35], [5.668, 0.066, 23.822], [0.416, 0.065, 23.821], [4.473, 8.765, 18.125], [0.406, 1.501, 16.463], [7.029, 0.133, 19.963], [9.546, 7.065, 22.348], [8.095, 7.225, 17.27], [10.238, 3.32, 16.002], [9.688, 0.044, 20.165], [7.106, 9.138, 17.983], [0.474, 9.025, 15.976], [0.778, 5.37, 15.992], [6.952, 3.395, 12.931], [6.201, 3.066, 15.003], [4.136, 3.288, 16.642], [4.318, 7.808, 14.133], [2.052, 5.346, 18.282], [3.704, 5.426, 14.958], [7.097, 1.315, 12.488], [4.881, 10.079, 15.573], [5.449, 1.453, 16.311], [8.49, 3.599, 17.94], [8.065, 7.11, 13.568], [0.444, 1.259, 12.706], [7.085, 1.636, 17.827], [9.647, 7.121, 15.239]]}, "structure_after_r2SCAN": {"cell_angstrom": [10.5, 10.5, 29.0], "elements": "O O O O Si O O Si O O O Si O O Si O O Si O O O O O O O O O O Si O Si O Si O O Si O Si O O O O Si O Si O O Si O O Si Si Si O O Si O O O O O Si Si O Si Si O Si Si Si O O O O O O O O O O O Hf Hf O Hf Hf O O O O O O O O O O O O O Hf O Hf O Hf O O O Hf O O O O Hf O O O O O Hf O Hf O Hf Hf Hf Hf Hf Hf Hf Hf O O O Hf Hf O O Hf O O O Hf O Hf Pr O O O Tb Pr Tb O O O O O O O Tb Tb Tb Tb O O", "tags": "10111101010011110011001101001001100010001001010101010111000000010100100111211111222121211122212122222212121112221111221211211111212212222222111211111111111111111111", "positions_angstrom": [[1.306, 1.791, 9.902], [8.316, 8.392, 5.302], [5.271, 3.878, 11.649], [0.153, 5.642, 11.833], [2.728, 2.122, 10.776], [9.837, 3.328, 12.698], [6.318, 6.711, 5.123], [4.11, 4.653, 10.915], [1.421, 1.264, 5.377], [6.072, 10.632, 10.341], [6.534, 1.057, 5.802], [5.37, 5.598, 5.815], [3.74, 9.43, 10.033], [4.457, 5.234, 9.444], [8.79, 9.288, 11.098], [2.358, 1.563, 12.226], [9.181, 1.003, 5.443], [1.27, 0.757, 8.674], [9.684, 10.56, 10.841], [8.074, 5.187, 12.304], [0.269, 9.429, 5.578], [5.67, 9.144, 5.61], [7.524, 9.449, 12.156], [3.07, 7.474, 8.658], [2.613, 5.385, 7.418], [5.433, 5.909, 13.724], [7.86, 4.992, 7.979], [8.038, 2.604, 7.16], [3.98, 6.548, 13.18], [3.978, 0.631, 5.578], [2.709, 4.539, 6.034], [9.552, 6.414, 9.66], [2.403, 8.565, 9.629], [3.137, 3.019, 6.331], [5.168, 0.045, 7.875], [8.206, 8.943, 8.202], [1.348, 9.699, 9.15], [0.126, 0.5, 5.961], [1.202, 4.577, 5.442], [2.591, 0.856, 7.747], [2.783, 3.731, 10.737], [9.595, 8.329, 7.624], [6.825, 8.054, 5.885], [3.624, 5.985, 11.733], [2.78, 1.459, 6.246], [3.96, 1.509, 9.921], [8.992, 4.563, 5.64], [4.757, 9.318, 13.918], [10.44, 6.802, 5.649], [6.072, 8.555, 14.471], [10.389, 5.257, 6.122], [-0.005, 6.939, 10.877], [3.793, 6.082, 8.259], [9.52, 7.969, 11.769], [9.299, 3.964, 10.135], [6.478, 10.771, 11.912], [3.939, 5.173, 5.146], [8.042, 10.459, 7.637], [7.034, 8.044, 7.514], [0.086, 0.824, 7.573], [4.993, 6.322, 7.216], [9.786, 8.22, 6.008], [7.77, 4.099, 6.63], [8.058, 8.752, 9.77], [9.235, 4.966, 8.849], [4.706, 0.133, 9.466], [6.305, 4.276, 5.971], [5.329, 0.082, 6.252], [9.456, 4.51, 11.717], [7.97, 1.132, 6.525], [10.423, 5.112, 7.757], [1.409, 7.681, 10.618], [-0.061, 2.765, 16.872], [8.127, 3.623, 19.354], [4.017, 7.079, 23.021], [0.55, 7.389, 15.741], [2.858, 3.576, 19.328], [0.163, 10.571, 16.475], [2.918, 10.483, 19.452], [2.878, 6.996, 19.357], [6.78, 1.828, 21.259], [0.06, 8.825, 22.647], [2.646, 0.076, 21.548], [8.291, 5.314, 17.21], [7.893, 3.578, 21.548], [4.319, 5.386, 18.932], [4.058, 5.322, 21.065], [5.452, 7.031, 18.924], [7.777, 0.189, 15.625], [-0.541, 0.538, 14.049], [6.459, 7.074, 23.073], [1.207, 0.076, 23.072], [1.531, 5.326, 21.26], [5.198, 10.442, 12.836], [-1.234, 7.078, 23.019], [0.13, 0.294, 19.156], [4.017, 3.575, 23.023], [-1.191, 8.824, 21.062], [1.208, 3.575, 23.075], [0.059, 5.325, 22.647], [6.458, 0.075, 23.072], [5.312, 8.824, 22.649], [8.358, 8.86, 17.281], [0.06, 1.823, 22.648], [5.329, 3.556, 18.922], [-1.192, 5.326, 21.061], [8.163, 1.769, 17.491], [-0.978, 1.97, 18.973], [0.614, 8.369, 18.383], [1.53, 1.827, 21.259], [6.782, 8.825, 21.258], [6.779, 5.327, 21.257], [-1.155, 8.931, 19.024], [0.217, 3.555, 19.269], [5.41, 5.271, 16.792], [8.55, 7.06, 19.407], [6.458, 3.577, 23.075], [4.058, 1.818, 21.065], [1.566, 10.288, 17.855], [-1.193, 1.817, 21.063], [1.74, 7.128, 17.313], [2.972, 5.389, 17.286], [5.31, 1.824, 22.649], [4.356, 8.809, 18.906], [1.626, 3.625, 17.677], [-1.146, 5.206, 18.942], [6.886, 0.063, 17.567], [3.982, 4.79, 15.449], [2.645, 3.577, 21.552], [4.268, 1.765, 18.945], [1.208, 7.075, 23.073], [4.058, 8.823, 21.065], [2.654, 1.594, 17.508], [7.896, 0.076, 21.546], [5.31, 5.325, 22.65], [1.53, 8.826, 21.258], [-1.233, 3.578, 23.017], [2.645, 7.078, 21.548], [4.018, 0.077, 23.021], [-1.234, 0.076, 23.019], [2.93, 8.793, 17.359], [-1.329, 1.646, 15.577], [5.436, 0.129, 19.208], [7.896, 7.076, 21.546], [6.736, 7.204, 16.684], [8.099, 3.344, 15.138], [8.073, 0.046, 19.369], [5.586, 9.067, 17.276], [-0.929, 9.097, 15.293], [-0.722, 5.27, 15.42], [6.714, 3.495, 13.19], [5.146, 3.257, 14.828], [2.519, 3.458, 15.71], [4.011, 8.146, 13.047], [0.446, 5.453, 17.609], [2.942, 6.089, 14.338], [7.206, 1.602, 12.344], [3.758, 10.058, 14.944], [3.833, 1.575, 15.505], [6.808, 3.543, 17.209], [7.181, 7.192, 13.035], [0.15, 1.385, 12.224], [5.413, 1.586, 17.103], [8.388, 7.042, 14.779]]}, "notes_on_the_results": {"known_limit": "Where our DFT code holds a lanthanide's 4f shell in the core, it uses pslibrary's PAW files with an added f projector. That projector was set by agreement with VASP, so a repeat in VASP isn't wholly independent. "}, "run_times": ["melt and quench of 2 cells with the learned potential PET-MAD, 64 runs (164 atoms): 2,642 to 5,636 s each on 4 vCPUs (AMD EPYC, Intel Xeon).", "r²SCAN relaxation in our DFT code, 128 runs (164 atoms): 145 to 1,518 s each on 16 vCPUs (AMD EPYC, Intel Xeon).", "HSE06 single point in our DFT code, 4 runs (164 atoms): 459 to 726 s each on 16 vCPUs (AMD EPYC)."]}